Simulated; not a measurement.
{"formula": "Ba6ZnMn2Cl6F12", "space_group": "P-3", "property": "magnetic ground state among collinear orders", "method": {"name": "r²SCAN+U (U = 1.7 eV on Mn)", "program": "dft", "known_error": "On oxides and halides with a U in our tests, it told rightly whether a magnet has a net moment or is an antiferromagnet in 158 of 184, missed measured ordered moments by 0.3 μB on average, and gave an order to 10 of 11 that really have none. Its competing phases and elements may have used any of our builds. Put on one zero, their energies agreed within 0.13 meV per atom in nine of ten, but about one magnetic run in fifty ended in another state."}, "notes": ["The moments are spins alone, and a site's is that within a sphere whose radius is about 0.4 of its atom's shortest bond.", "In our tests on five chlorides and bromides, the gap in r²SCAN with a U was up to 1.5 eV too narrow. We have tested no fluoride, whose gap may be several eV too narrow."], "caution": "Some of these results are doubtful; see the notes after them.", "values": {"magnetic_order": "ferromagnetic", "kind_of_order_is_decided_in_this_method": false, "net_moment_μB_per_formula_unit": 10.0, "magnetisation_T": 0.23, "site_moments_μB": {"Mn": 4.26}, "list_of_orders": [{"order": "spins opposed in all of the Mn–Mn pairs at 5.86 Å and 1/3 at 6.51 Å", "energy_meV_per_magnetic_atom": -0.1}, {"order": "spins opposed in all of the Mn–Mn pairs at 5.86 Å and none at 6.51 Å", "energy_meV_per_magnetic_atom": -0.1}, {"order": "spins opposed in all of the Mn–Mn pairs at 5.86 Å and 2/3 at 6.51 Å", "energy_meV_per_magnetic_atom": -0.1}, {"order": "spins opposed in all of the Mn–Mn pairs at 5.86 Å and all at 6.51 Å", "energy_meV_per_magnetic_atom": -0.1}, {"order": "parallel spins", "energy_meV_per_magnetic_atom": 0}]}, "structure": {"cell": {"a": 10.085, "c": 5.862}, "sites": [["Ba", "6g", 0.0918, 0.4037, 0.2522], ["Zn", "1a", 0, 0, 0], ["Mn", "2d", "1/3", "2/3", 0.7523], ["Cl", "6g", 0.0499, 0.225, 0.7651], ["F", "6g", 0.1604, 0.6398, 0.9873], ["F", "6g", 0.1614, 0.6439, 0.5144]], "relaxed_in": "r²SCAN+U (U = 1.7 eV on Mn)", "starting_structure": "a calculated one from the Materials Project"}, "ground_state": {"method": "r²SCAN+U", "program": "dft", "energy_above_hull_meV_per_atom": 0}, "notes_on_the_results": {"notes": ["By their coarse meshes of k-points, the list's energies can be several meV off.", "The lowest orders that were compared lie within 1 meV per magnetic atom of each other, so in this method the crystal would order only below about 10 K, if at all, unless other pairs of spins couple more strongly.", "The magnetic order is undecided, since the lowest states are too close to rank with confidence. One of them has opposed spins and no net moment, and the values are for another.", "This is the lowest state found from eight collinear starts. The list's distances and energies, per Mn, are from rougher runs with fewer k-points, on the structure relaxed from parallel spins. The differences below zero are too small for those runs to tell, and the lowest had no final run. The gap depends on the order: in r²SCAN+U and on the same k-points, another state, with opposed spins and no net moment, has a gap that is 0.08 eV wider. The list leaves out further states, from 0.0 up."]}}